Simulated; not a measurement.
{"formula": "Sc3NbCo4", "space_group": "I4/mmm", "property": "magnetic moments under pressure", "method": {"name": "r²SCAN, from cells of slightly less and more volume with the shape and atoms relaxed, at 0 K", "program": "dft", "known_error": "In our tests of r²SCAN on three strongly magnetic metals, the net moment's fall with pressure was within 12% of the measured one in two of them, but three times too small in YFe₂, and in 29 crystals whose d ln m/d ln V was 1 or more, another meta-GGA found no magnetic order in half, and typically differed by a factor of two in the rest."}, "notes": ["The remaining notes are on the crystal's structure and ground state.", "r²SCAN can give a metal moments that are too large, or that the real one lacks, and can choose the wrong order."], "values": {"log_moment_slope_with_log_volume": 1.65, "hydrostatic_bulk_modulus_GPa": 125}, "structure": {"cell": {"a": 4.416, "c": 12.512}, "sites": [["Sc", "2a", 0, 0, 0], ["Sc", "4e", 0, 0, 0.2498], ["Nb", "2b", 0, 0, 0.5], ["Co", "8g", 0, 0.5, 0.118]], "relaxed_in": "r²SCAN", "starting_structure": "a calculated one from the Alexandria database"}, "ground_state": {"method": "r²SCAN", "program": "dft", "energy_above_hull_meV_per_atom": 0, "magnetic_order": "ferromagnetic"}, "notes_on_the_results": {"notes": ["With 2% less and more volume (steps of 0.02 in ln V), and the shape and atoms relaxed, in the same magnetic order, the pressure changes by +2.61 and −2.39 GPa, which is a bulk modulus of 125 GPa. Each 1% of volume changes a by 0.33% and c by 0.34%.", "The integral of the spin density's size, which is 0.99 μB per atom, changes by −3.30% when squeezed and by +3.32% when stretched, so d ln m/d ln V is 1.65. The net moment changes by +0.004 and −0.005 μB per formula unit."]}, "run_times": {"this_property": ["r²SCAN relaxation in a fixed cell, 5 runs (8 atoms, 800 k-points, spin-polarised): from 13 s (1 step) to 22 s (3 steps) on 16 vCPUs (AMD EPYC), summing to 92 s."]}}